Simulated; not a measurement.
{"formula": "PdCu6Zn", "space_group": "P-6m2", "property": "optical response and colour of a metal", "method": {"name": "r²SCAN", "program": "dft", "known_error": "In our tests on 21 metals, its reflectance near 633 nm missed the measured one by 4 percentage points in the median, but by 19 to 28 in copper, TiN and AuAl₂, and in an earlier test by 38 in VN."}, "notes": ["The spectrum is that of independent particles, without local fields or spin–orbit coupling. The free electrons' damping isn't calculated, but taken as 0.1 eV. The transitions between bands are smeared by 0.1 eV, and their lifetimes, which would smooth peaks and dips, are left out.", "A reflectance is a flat surface's at normal incidence, and the colour is that of its mirror reflection in daylight. They and ε are means over polarisations. The film is free-standing and has that mean ε, and the sunlight is AM1.5G. The sphere is far smaller than the wavelength, and a value for a range is a mean over photon energy.", "r²SCAN puts the filled d bands of Cu too high, so any transitions from them begin too low, in a true metal by some tenths of an eV.", "The lowest plasmon is taken as the first energy at which ε₁ rises through zero with an ε₂ under 2, or under 5 if that zero is sharp."], "values": {"unscreened_plasma_energy_of_free_electrons_eV": 6.44, "least_unscreened_plasma_energy_over_polarisations_eV": 5.93, "polarisation_of_plasmon_and_onset": "along c", "lowest_plasmon_eV": null, "interband_onset_eV": null, "reflectance_percent": {"450 nm": 61, "550 nm": 68, "633 nm": 71, "650 nm": 72}, "permittivity_at_633_nm": {"ε1": -14, "ε2": 15}, "interband_ε2": {"0.5 eV": 156, "0.75 eV": 41, "1 eV": 18, "1.25 eV": 13, "1.5 eV": 14, "2 eV": 14, "3 eV": 8.1, "5 eV": 5.7}, "plasmonic_quality_−ε1/ε2_at_633_nm": 0.92, "colour_CIELAB": {"L*": 86, "a*": -1, "b*": 5, "C*": 5}, "sunlight_absorbed_by_an_opaque_piece_percent": 25, "daylight_through_a_10_nm_film_percent": 28, "width_of_hyperbolic_range_eV": 0.0, "absorption_of_a_small_sphere_in_water_um2_per_um3": {"400 to 700 nm": 21, "700 to 1350 nm": 3.7}, "mean_interband_ε2_from_800_to_2500_nm": 35}, "structure": {"cell": {"a": 5.167, "c": 4.21}, "sites": [["Pd", "1a", 0, 0, 0], ["Cu", "3j", 0.5014, 0.4986, 0], ["Cu", "3k", 0.8297, 0.1703, 0.5], ["Zn", "1d", "1/3", "2/3", 0.5]], "relaxed_in": "r²SCAN", "starting_structure": "a calculated one from the Alexandria database"}, "ground_state": {"method": "r²SCAN", "program": "dft", "energy_above_hull_meV_per_atom": 76, "magnetic_order": "none"}, "notes_on_the_results": {"notes": ["The free electrons' plasma energy is 6.44 eV (5.9 across c and 7.4 along c). The plasmon is given for light polarised along c, where the crystal conducts best. That polarisation's ε₁ first rises through zero at 8.26 eV, but with an ε₂ of 2.9 that is too damped to count as a plasmon. With such a loss a zero counts only if its width is under a fifth of its energy, and this one's width is more than that energy. That polarisation has no plasmon up to 24 eV.", "Up to 8 eV, the mean ε₂ of the transitions between bands has a local peak of 19 at 1.8 eV. For light polarised along c, the ε₂ of the transitions between bands is already over 1 at 0.3 eV, the lowest energy that is looked at, so no onset is given.", "At 633 nm, depending on the polarisation, it reflects 69% across c and 75% along c, a contrast of 6 points.", "The absorption of a small sphere of it in water has no strong, clear peak between 0.5 and 5 eV, but rises to 75 μm² per μm³ by 5 eV. The sphere's plasmon needs ε₁ near −3.5 and a small ε₂."]}, "run_times": {"this_property": ["r²SCAN single point with independent-particle optics (8 atoms, 810 k-points, 111 bands, k·p interpolation between the k-points): 77 s on 4 vCPUs (AMD EPYC)."]}}